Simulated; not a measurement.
{"formula": "Y12Al7Ge", "space_group": "I4/mcm", "property": "electric field gradients and quadrupole couplings", "method": {"name": "r²SCAN", "program": "dft", "known_error": "In our tests on 74 crystals, none a known magnet or with a U, 83 quadrupole couplings lay typically 10% from the measured ones, but small ones can be far off, and in four salts with nearly degenerate d orbitals Fe's Mössbauer splittings were mostly 1.6 to 3 times too large."}, "notes": ["The gradients are those of the magnetic state, whose order, uneven filling of the orbitals or slight distortion can give a site a gradient or an asymmetry that the structure's symmetry forbids. An NQR line leaves out the hyperfine field of that order, which would split it."], "caution": "Some of these results are doubtful; see the notes after them.", "structure": {"cell": {"a": 11.744, "c": 15.236}, "sites": [["Y", "8g", 0, 0.5, 0.1478], ["Y", "8h", 0.1702, 0.6702, 0], ["Y", "32m", 0.0646, 0.201, 0.1365], ["Al", "4c", 0, 0, 0], ["Al", "8h", 0.3819, 0.8819, 0], ["Al", "16l", 0.179, 0.679, 0.2028], ["Ge", "4a", 0, 0, 0.25]], "relaxed_in": "r²SCAN", "starting_structure": "a guess, made by putting other elements into another crystal's structure, and relaxing or resizing it with learned potentials"}, "values": {"sites": null}, "ground_state": {"method": "r²SCAN", "program": "dft", "energy_above_hull_meV_per_atom": 0, "magnetic_order": "ferromagnetic", "kind_of_order_is_decided_in_this_method": false}, "notes_on_the_results": {"notes": ["The gradients are for atoms at rest. Vzz is the tensor's principal value of largest size, in 10²¹ V/m², and η its asymmetry. C_Q is the size of eQVzz/h, for ²⁷Al, which has spin 5/2 and Q = +146.6 mb (Stone, IAEA, INDC(NDS)-0833, 2021). A site's number counts its element's sites in the structure's order. None is given as a value, since a gradient at Al didn't settle.", "The gradient at Al1 didn't settle, since its Vzz of about 0.00 changes by 0.06 on a coarser mesh of k-points.", "At Al2, Vzz = +1.31 at right angles to c and η = 0.80, so ²⁷Al has C_Q = 4.65 MHz and its highest NQR line at 1.27 MHz.", "At Al3, Vzz = +0.87 towards a neighbouring Y and η = 0.16, so ²⁷Al has C_Q = 3.07 MHz and its highest NQR line at 0.917 MHz.", "By Löwdin's projections, Al2's p orbital along the axis of Vzz holds 0.87 electrons, and the two across it 0.95 each on average; Al3's p orbital along the axis of Vzz holds 0.80 electrons, and the two across it 0.93 each on average. These counts move charge from anions to cations, so they compare only between sites with like neighbours, and to about 0.03 electron. In our tests an imbalance of under 0.2 electron followed the gradient poorly.", "Vzz at other sites: Y1 +6.66 (with η = 0.87, so of unsure sign), Y2 +4.98 (with η = 0.93, so of unsure sign), Y3 +3.58 (with η = 1.00, so of unsure sign), Ge +7.39.", "At another element's site that isn't called unsure, a coarser mesh of k-points may change the gradient by up to a quarter, or by 0.04 × 10²¹ V/m² where it is small.", "The remaining notes are on the crystal's structure and ground state.", "The magnetic order is undecided, since a rougher run with opposed spins, which are slight within the atomic spheres, ended near or below parallel spins and wasn't followed up. DFT often gives a metal weak moments that the real one lacks, so this one's may not be real."]}, "run_times": {"this_property": ["r²SCAN single point with electric field gradients, 2 runs (40 atoms, spin-polarised): 88 s (75 k-points) and 3.1 min (5×5×5 k-mesh) on 16 vCPUs (Intel Xeon).", "r²SCAN single point (40 atoms, 5×5×5 k-mesh, spin-polarised): 3.2 min on 16 vCPUs (Intel Xeon).", "Together these used 2.1 vCPU-hours."]}}